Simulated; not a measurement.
{"formula": "Yb2Sn2O7", "space_group": "Fd-3m", "property": "orbital make-up of the electronic states", "method": {"name": "r²SCAN, with Löwdin's projections of the states", "program": "our DFT code", "known_error": "In our tests on 61 crystals, our DFT code and VASP agreed within 0.05 eV on a centre and 1 point on a share nine times in ten, but another choice of orbitals often changes a share by 10 to 60% of itself, and typically moves a centre by 0.1 eV, or by 0.3 for an early metal's d and 0.7 for a metal's p."}, "notes": ["Our DFT code projects the states on free atoms' orbitals, made orthogonal by Löwdin's method, and our own script averages over energy, so counts and shares are approximate.", "A shell's centre is the mean energy of the middle 80% of its filled states, over all its element's atoms, and its marks are the means around their 10% and 90% points. Its count includes its share of the bonds, so a formally empty shell has one too.", "What a shell has below the lowest energy that is counted, as in the 2s bands of N, O and F, is left out, so its count can be short.", "Energies are from the valence-band top, and states are counted down to −12 eV, or −17 for Sn 5s. A shell may have gaps between its marks, so its centre is a mean and needn't be a level. Weight in a distant band can pull a mark far out, and the centre too.", "The shares of the highest filled and the lowest empty state are means over any states that are degenerate with them. Those within 0.3 eV can differ, since a flatter band nearby can outweigh that state.", "The rest of the states lies in shells that aren't named, such as most elements' outer s, or in no orbital, as between the atoms. Most metals' empty p shells aren't projected on, so their neighbours' counts and shares take in part of that weight.", "The d shell of Yb is wide enough to take in part of the neighbours' states, so its weight in the filled states can be too high.", "These states are calculated without spin–orbit coupling, which would split Sn 5p and Yb 4f.", "The remaining notes are on the crystal's structure and ground state.", "r²SCAN binds trivalent Yb too weakly, by about 0.6 eV for each Yb atom beyond its usual error, and divalent YbCl₂ by 0.4, in our tests against measurement. It also puts Yb's filled 4f levels too high, which narrows the gap of a compound of divalent Yb or closes it.", "Beside the open 4f shell of trivalent Ce, Eu or Yb, the gap in r²SCAN usually opens at the 4f levels, and was 4 to 8 times too narrow in our tests on five oxides.", "With spin–orbit coupling a gap in r²SCAN is usually too narrow, so it needn't be nearer the real one than the gap without.", "r²SCAN can choose the wrong magnetic order, or give one to a crystal that really has none."], "caution": "The crystal's structure or ground state is in some doubt; see the notes after the results.", "values": {"filled_shells": {"Yb 5d": {"electrons_per_atom": 1.1, "centre_eV": -2.81, "lower_mark_eV": -4.7, "upper_mark_eV": -1.2}, "Yb 4f": {"electrons_per_atom": 13.1, "centre_eV": -1.35, "lower_mark_eV": -2.4, "upper_mark_eV": -0.4}, "Sn 5s": {"electrons_per_atom": 0.6, "centre_eV": -6.33, "lower_mark_eV": -7.6, "upper_mark_eV": -3.7}, "Sn 5p": {"electrons_per_atom": 0.9, "centre_eV": -3.84, "lower_mark_eV": -5.3, "upper_mark_eV": -1.8}, "O 2p": {"electrons_per_atom": 5.0, "centre_eV": -2.33, "lower_mark_eV": -4.9, "upper_mark_eV": -0.6}}, "shares_within_0.3_eV_of_the_valence_band_top_percent": {"Yb 4f": 50, "O 2p": 47, "Yb 5d": 1, "the rest": 2}, "shares_within_0.3_eV_of_the_conduction_band_bottom_percent": {"Yb 4f": 87, "O 2p": 11, "the rest": 1}, "shares_of_the_highest_filled_state_percent": {"Yb 4f": 62, "O 2p": 36, "the rest": 1}, "shares_of_the_lowest_empty_state_percent": {"Yb 4f": 97, "Sn 5p": 1, "the rest": 2}, "other_spins_edge_below_the_valence_band_top_eV": 0.16, "other_spins_edge_above_the_conduction_band_bottom_eV": 2.62, "top_and_bottom_have_opposite_spins": false}, "structure": {"origin_choice": 2, "cell": {"a": 10.319}, "sites": [["Yb", "16c", 0, 0, 0], ["Sn", "16d", 0.5, 0.5, 0.5], ["O", "8a", 0.125, 0.125, 0.125], ["O", "48f", 0.4104, 0.125, 0.125]], "relaxed_in": "r²SCAN", "starting_structure": "a calculated one from the Materials Project"}, "ground_state": {"method": "r²SCAN", "program": "our DFT code", "energy_above_hull_meV_per_atom": 0, "magnetic_order": "ferromagnetic", "kind_of_order_is_decided_in_this_method": false}, "notes_on_the_results": {"notes": ["The remaining notes are on the crystal's structure and ground state.", "The magnetic order is undecided, since the lowest states are too close to rank with confidence.", "The gap depends on the order: in r²SCAN and on the same k-points, another state, with opposed spins and no net moment, has a gap that is 0.10 eV wider."]}, "run_times": {"this_property": ["Our DFT code, r²SCAN single point with density of states (22 atoms, 5×5×5 k-mesh, 10×10×10 k-mesh for the density of states, spin-polarised): 42 s on 16 vCPUs (AMD EPYC)."]}}